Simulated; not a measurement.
{"formula": "Y3Al5O12", "space_group": "Ia-3d", "property": "point defect", "of": {"defect": "Hf on Y's site"}, "method": {"name": "HSE06 supercell at one k-point, with the atoms relaxed from where r²SCAN left them after a search in PBEsol, and corrected for its size, with r²SCAN's changes of energy in a larger supercell of 160 atoms", "program": "VASP 6.6.1, with our DFT code for the band gap and the permittivities, and pydefect 0.10.1 for the correction", "known_error": "Twenty donors' levels were 0.13 eV from measured ones on average, but the eight deeper than 0.1 eV were 0.3 off and the worst 1.2; those tests had no larger supercell and no relaxation in the hybrid. This method failed a later check on impurities of many sorts, though it would have passed without the cases in Ge. It missed 11 of 52 measured levels, and we allowed at most a fifth. With each missed one put at a band edge, it was off by 17% of the gap on average, and a guess of mid-gap by 24%. That leaves out 54 more, which it hadn't settled or hadn't been run for. Of the 33 in hosts other than Ge it missed 2, and was off by 9%, against that guess's 24%."}, "notes": ["Charges from +1 to −1 were calculated, in a supercell of 80 atoms whose images lie 10.4 Å apart. There, at one mean-value k-point, away from Γ, VASP relaxed eleven defect structures with PBEsol, and then, with r²SCAN, the best at each charge that the defect held. A relaxation stops, often at its first step in the second functional, once it is predicted to gain under 4 meV more in the first or 8 meV in the second, and that gain is counted. One that runs out of steps may have up to 50 meV left. The size correction (after Kumagai and Oba) uses a static permittivity of 11.1.", "Where Hf has a partly filled d or f shell, its levels are less sure, since its starting structures and spins come from semilocal functionals, and a hybrid too can misplace such a shell.", "Only the nearest neighbours are listed, so longer bonds may be left out.", "Spin–orbit coupling is left out, though it is strong in the 5d shell of Hf, so any level or spin that involves that shell is less sure.", "The remaining notes are on the crystal's structure and ground state.", "The gap in r²SCAN is typically 20 to 30% too narrow, by our tests."], "caution": "Some of these results are doubtful; see the notes after them.", "structure": {"cell": {"a": 12.01}, "sites": [["Y", "24c", 0.125, 0, 0.25], ["Al", "16a", 0, 0, 0], ["Al", "24d", 0.375, 0, 0.25], ["O", "96h", 0.0307, 0.0504, 0.6489]], "relaxed_in": "r²SCAN", "starting_structure": "a measured one from the Crystallography Open Database"}, "values": {"host_band_gap_eV": 6.31, "stable_charges": [1, 0], "further_charges_may_be_stable": true, "transition_levels": [{"charges": "+1/0", "above_valence_band_eV": 5.5, "below_conduction_band_eV": 0.81}], "capture_of_a_carrier": {"charge_before": 0, "captures": "hole", "zero_phonon_line_eV": 5.5, "relaxation_energy_eV": 0.94, "mean_phonon_energy_meV": 74, "huang_rhys_factor": 12.7, "classical_barrier_to_nonradiative_capture_eV": 5.56, "emission_peak_if_radiative_eV": 4.56, "emission_width_at_300_K_eV": 0.65}}, "ground_state": {"method": "r²SCAN", "program": "our DFT code", "energy_above_hull_meV_per_atom": 0, "magnetic_order": "none"}, "notes_on_the_results": {"notes": ["VASP then relaxed the perfect cell and four of the defect's structures in HSE06, on the same lattice. The perfect cell's atoms moved by up to 0.01 Å, which gained 0.02 eV, and the defect's structures were given the same moves beforehand. The valence-band top is the perfect cell's highest level, moved by r²SCAN's step from its k-point to the true top. The gap of 6.31 eV is HSE06's by our DFT code on r²SCAN's structure, plus the 0.05 eV by which relaxing widened it at the cell's k-point.", "With r²SCAN, VASP also relaxed the states that are stable or nearly so in a larger supercell, of 160 atoms whose images lie 12.0 Å apart, and corrected them likewise. That changed their energies by −0.03 eV at +1 and −0.03 eV at 0. HSE06 wasn't run in that cell, and its energies at those charges are given the same changes.", "As the Fermi level rises through the gap, the defect's charge goes from +1 to 0. (+1/0) lies 5.50 eV above the valence-band top and 0.81 eV below the conduction-band bottom. No negative state was found to be stable in the gap (but no starting structure put a second electron into the first one's distortion).", "Counting from the valence-band top, the study from r²SCAN's energies, in HSE06's gap of 6.26 eV on r²SCAN's structure, has (+1/0) at 4.95 eV. That study's energy at a charge of 0 isn't plain r²SCAN's, whose self-interaction tends to spread a carrier. The trapped electron's energy is taken from its orbital, as calculated in the same structure without that carrier. Not all of that study's levels are settled.", "At a charge of +1, it has 8 O at 2.17 to 2.34 Å, where Y had 8 O at 2.30 to 2.44 Å. At a charge of 0, with one unpaired electron and 78% of the atoms' spin on one Hf, it has 8 O at 2.24 to 2.39 Å, where Y had 8 O at 2.30 to 2.44 Å.", "The defect's own relaxation in HSE06 gained 0.02 eV at +1, 0.01 eV at 0 and 0.16 eV at −1. With self-interaction taken out, the study in r²SCAN traps an electron 1.30 eV from the conduction-band bottom, at a charge of 0. Methods can differ by half an eV or more on such a carrier, even on one structure.", "At a charge of 0 the defect can capture a hole from the valence-band top, which frees 5.50 eV. The atoms then move, by 1.4 amu^½ Å in mass-weighted distance, and give 0.94 eV to phonons, so the emission peaks at 4.56 eV. Of that relaxation, 0.43 eV is the correction for the cell's size, mostly for the ions' polarisation beyond it. The motion and its forces are only those within the cell. By the forces that set off that motion, the phonons' mean energy is 74 meV, and so the Huang–Rhys factor is 13. That makes the band 0.62 eV wide at half its height in the cold, and 0.65 eV at 300 K. The two states' parabolas cross 5.6 eV up, which is the classical barrier to capture without light. Any error in HSE06's gap passes into these energies. Stiff modes rule the phonons' mean energy, so the Huang–Rhys factor is a lower bound. This isn't the light of a transition within Hf's own d or f shells, which wasn't calculated. In our one test, HSE06 put the emission of C in GaN 0.6 eV too low.", "HSE06 often makes so wide a gap too narrow, by a few tenths of an eV or, in the widest, by over 2 eV, so levels may lie further from one edge or both than is given, and one just inside the true gap may be missed.", "The functionals r²SCAN, HSE06 and DD-RSH-CAM agree that this defect can turn positive (a donor level), but not on whether it can also turn negative (an acceptor level): in r²SCAN and HSE06 it is stable at a charge of +1 and 0; in DD-RSH-CAM at +1, 0 and −1. A level counts here however deep it is, and needn't dope the crystal. Further charges may be stable in each. The one level that can be compared is (+1/0): HSE06 and DD-RSH-CAM put it 87% and 82% of the way up their gaps, and differ by 5% of the gap. Levels that aren't settled in r²SCAN are left out of this comparison, and the functionals may differ more on those. These results aren't independent: each hybrid starts from r²SCAN's structures and spins and tries no other charge, and r²SCAN takes HSE06's band edges.", "Across a series of dopants on Y's site in this crystal, r²SCAN, HSE06 and DD-RSH-CAM agree on the trend of the levels that all three give as values. Among 6 dopants, 28 pairs of those levels have the same charges and lie at least 5% of the gap apart in some functional, and all three put 28 of these pairs in the same order. That leaves out any level that one of them doesn't settle, on which they may agree less. On whether a dopant can turn positive, negative, both or neither anywhere in the gap, they agree for 5 of the 6 whose stable charges all three give."]}, "run_times": {"this_property": ["Our DFT code, r²SCAN single point (80 atoms, 3×3×3 k-mesh): 9 s on 16 vCPUs (AMD EPYC).", "Our DFT code, HSE06 single point with band energies (80 atoms, 2×2×2 k-mesh, bands at 1 k-point): 2.5 min on 32 vCPUs (AMD EPYC).", "Our DFT code, r²SCAN single point with band energies (80 atoms, 3×3×3 k-mesh, bands at 4 k-points): 14 s on 16 vCPUs (AMD EPYC).", "Our DFT code, r²SCAN DFPT Γ-point phonons, permittivity and Born charges with their ground state (80 atoms, 3×3×3 k-mesh, further k-points of its own for the field's response): 4.8 min on 16 vCPUs (AMD EPYC).", "pydefect, finite-size charge corrections, 22 runs: 2 to 3 s each on 4 vCPUs (AMD EPYC), summing to 51 s.", "Its runs, timed or not, include those on the perfect crystal, and the semilocal search for the defect's structures."]}}